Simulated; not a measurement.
{"material": "amorphous SiO₂/largely crystalline HfO₂ with an oxide layer of 75% Sc and 25% Al", "family": "dipole layers between amorphous silica and largely crystalline hafnia", "design": {"dopant": "Sc", "codopant": "Al", "share": 25}, "added_cations_1e14_per_cm2": {"Al": 1.81, "Sc": 5.44}, "method": "Learned potentials made this structure. NEP89 quenched the two films, and PET-MAD relaxed them, and then, with every mass set to 25 u, melted the middle of the stack at 5000 K, held it at 3200 K for 4.5 ps, cooled it to 1400 K in 9 ps and then to 100 K, and relaxed it. r²SCAN at 500 eV (PAW, Γ point, dipole correction) then relaxed it for up to 12 steps, towards 0.12 eV/Å. Atoms tagged 0 stayed where the potentials put them, and those tagged 2 moved as one body. The undoped stacks' and crystalline oxides' values were calculated beforehand in the DFT code, with the same PAW files. A threshold shift is the vacuum step of a blank, which is the same stack with a layer of HfO₂, less this stack's.", "check_against_measurements": "This method missed its check: for six elements, differences between mean shifts were 0.32 V off, where 0.25 was allowed and predicting no change gives 0.44. That supports a large change's direction, and not its size. The other quantities are unchecked. Measured with Al alone, in other stacks: +40 mV for each 10¹⁴/cm² (Suarez-Segovia et al., IEEE Electron Device Letters), and +0.12 V for 0.56 nm of its oxide (Zheng et al., IEEE Transactions on Electron Devices, 2022). Measured with Sc alone, in other stacks: −0.05 V for a whole film of its oxide, with fixed charge taken out (Adachi et al., ECS Transactions 11(4), 157, 2007).", "limits": "There is no silicon channel, gate metal or fixed charge, and the layer was put at the interface by hand. The potentials have no explicit long-range electrostatics. PET-MAD's energies favour large dipoles more than r²SCAN's do, so it probably exaggerates differences between layers. The slab's free faces can set its gap. The melt's height is fixed by an assumed volume for each oxide, which the added thickness mostly repeats.", "note": "This is one small glass. Its step scatters from glass to glass by 0.6 to 1.2 V, depending on the layer, so only the mean of many is a prediction. A state's shares are as the DFT code divides it among the atoms, and another division would give other shares.", "zero_of_the_shifts": "The blank only adds HfO₂ to HfO₂, which should shift nothing, yet its vacuum step lies 0.26 ± 0.05 V from that of the stack with no layer, for an unknown cause. So the zero of these shifts is unsure by about that much, and those from the blank were mostly more negative than the measured ones. This layer's mean shift is negative from the blank and positive from the stack with no layer, so the calculation doesn't show which way it moves a threshold.", "threshold_shift_of_all_cells_V": {"mean": -0.063, "standard_error": 0.067, "cells": 127, "mean_from_the_stack_with_no_layer": 0.198}, "r2SCAN": {"vacuum_step_hafnia_less_silica_eV": -1.71, "slab_gap_eV": 4.002, "highest_filled_state_shares": {"O": 0.94, "Si": 0.03, "Hf": 0.0, "Sc": 0.02, "Al": 0.0}, "lowest_empty_state_shares": {"O": 0.39, "Si": 0.0, "Hf": 0.6, "Sc": 0.0, "Al": 0.0}, "threshold_shift_V": 0.008, "largest_force_left_eV_per_angstrom": 0.111, "dopants": {"Al": {"effective_coordination_number": 3.91, "oxygen_bond_angstrom": 1.773, "share_of_its_oxygens_on_Si": 0.57, "share_of_its_oxygens_on_Hf": 0.29}, "Sc": {"effective_coordination_number": 4.68, "oxygen_bond_angstrom": 2.073, "share_of_its_oxygens_on_Si": 0.41, "share_of_its_oxygens_on_Hf": 0.59}}, "Si_O_Si_bridges": 42, "oxygens_on_one_Si": 12, "O_O_bonds": 0}, "structure_from_the_learned_potentials": {"cell_angstrom": [10.5, 10.5, 29.0], "elements": "O O O O O Si Si Si Si O Si Si O O O O O O O O Si Si O O Si Si O O O O Si O O Si Si O O Si O O Si Si Si Si O Si O O O O O O Si Si O O O Si O O O O O Si O O O O O Si O O Hf O Hf Hf Hf Hf O O O O O O O O O O O Hf O O O O O O O O O O O O O O Hf Hf Hf O O O O O Hf Hf Hf O O O O O Hf Hf Hf Hf Hf Hf O Hf O Hf Hf O O O O O Hf Hf O O Hf O O O O Sc O O O O Al Sc O O Sc Sc O Sc Sc Al O O O O", "tags": "01101001111001001110010101100011110000111111101110000111000000000011100122111121112121122122212112121221121221212121121212212222112211112122211211111111111111111111", "positions_angstrom": [[1.5, 6.109, 8.778], [1.28, 0.429, 11.759], [10.045, 9.116, 12.06], [9.453, 1.032, 5.451], [8.764, 3.94, 12.872], [4.208, 8.184, 6.456], [9.647, 2.476, 6.246], [6.218, 5.013, 15.158], [9.905, 7.447, 12.06], [3.823, 9.637, 10.728], [7.728, 3.7, 11.699], [3.072, 6.487, 8.644], [7.533, 4.379, 8.147], [3.788, 1.802, 12.212], [8.498, 3.562, 5.832], [2.8, 2.696, 7.77], [2.318, 1.854, 10.022], [1.471, 2.837, 12.538], [5.512, 8.397, 14.306], [9.347, 2.106, 7.809], [7.524, 4.675, 6.56], [8.336, 4.33, 9.52], [7.769, 8.031, 7.889], [10.25, 1.22, 13.834], [6.704, 9.218, 7.919], [10.463, 6.413, 9.031], [5.609, 3.592, 15.648], [3.265, 4.152, 5.685], [8.193, 6.123, 6.176], [9.105, 8.671, 5.649], [2.242, 1.729, 11.626], [5.928, 0.607, 11.153], [9.664, 0.245, 9.901], [5.429, 1.649, 12.296], [9.963, 10.041, 5.962], [0.976, 9.902, 5.443], [5.645, 8.907, 6.734], [2.952, 1.328, 8.634], [5.647, 1.054, 13.799], [3.659, 2.768, 16.882], [4.836, 6.986, 14.642], [2.795, 8.401, 10.814], [0.301, 9.99, 10.844], [0.799, 2.416, 13.983], [9.76, 4.962, 9.103], [2.338, 2.895, 6.213], [8.667, 9.42, 14.718], [3.401, 7.034, 10.141], [8.383, 2.901, 10.353], [3.351, 7.867, 7.809], [0.69, 3.065, 6.081], [9.98, 10.101, 7.584], [4.397, 5.188, 6.324], [5.078, 10.297, 10.034], [5.98, 9.162, 9.356], [0.309, 3.692, 14.886], [5.934, 4.643, 6.12], [2.359, 10.478, 6.058], [3.961, 5.355, 7.892], [3.424, 9.337, 5.636], [2.252, 0.192, 7.69], [2.692, 1.472, 5.463], [4.458, 0.77, 8.898], [8.807, 7.499, 6.782], [10.143, 7.243, 7.646], [4.354, 6.725, 5.709], [10.098, 7.075, 10.474], [7.506, 5.05, 10.742], [6.303, 3.0, 12.141], [9.003, 0.622, 8.366], [7.481, 0.161, 7.936], [1.389, 8.983, 10.12], [3.891, 4.96, 23.129], [5.041, 3.209, 23.553], [5.317, 9.97, 17.687], [5.426, 3.421, 17.824], [0.342, 6.601, 17.676], [8.007, 8.544, 19.472], [10.29, 3.218, 23.557], [7.612, 2.8, 17.636], [4.073, 6.731, 19.768], [3.907, 10.103, 19.36], [2.598, 3.216, 23.504], [9.428, 8.122, 18.141], [5.361, 4.96, 21.74], [10.163, 6.053, 15.952], [6.81, 5.086, 17.94], [5.36, 8.462, 21.737], [10.287, 10.217, 23.552], [1.905, 10.012, 16.481], [7.845, 10.216, 23.503], [7.887, 8.465, 21.546], [5.362, 1.463, 21.734], [5.622, 6.378, 16.044], [2.596, 10.213, 23.5], [8.966, 0.238, 18.703], [1.693, 4.989, 17.71], [2.64, 1.468, 21.545], [9.103, 2.838, 19.77], [2.638, 8.467, 21.54], [6.82, 10.446, 16.334], [5.038, 10.212, 23.55], [5.035, 6.71, 23.552], [7.826, 4.941, 15.218], [5.535, 6.69, 18.216], [1.226, 10.218, 22.027], [3.096, 1.448, 19.488], [7.889, 4.964, 21.548], [10.286, 6.714, 23.553], [10.46, 10.458, 16.249], [7.844, 6.718, 23.503], [8.62, 6.872, 12.79], [6.479, 3.212, 22.028], [7.459, 1.549, 19.302], [1.229, 3.218, 22.029], [1.302, 0.008, 19.945], [9.514, 5.24, 18.376], [7.89, 1.468, 21.546], [6.804, 8.447, 17.878], [7.848, 3.216, 23.504], [2.867, 4.979, 19.372], [3.888, 8.461, 23.126], [9.139, 8.465, 23.131], [8.034, 4.634, 19.498], [6.475, 6.712, 22.028], [9.142, 4.964, 23.132], [2.594, 6.717, 23.496], [3.894, 1.462, 23.128], [1.446, 6.726, 19.776], [0.088, 1.607, 19.055], [6.477, 10.213, 22.027], [0.11, 8.467, 21.741], [6.517, 3.299, 19.945], [6.736, 10.131, 19.881], [4.298, 5.131, 17.93], [3.973, 3.247, 19.52], [9.142, 1.467, 23.132], [2.863, 8.318, 19.366], [0.112, 1.471, 21.741], [2.64, 4.962, 21.543], [1.224, 6.716, 22.024], [10.369, 2.692, 17.36], [5.498, 1.402, 18.388], [0.11, 4.966, 21.739], [1.448, 2.98, 19.864], [6.715, 9.883, 14.434], [1.328, 9.166, 14.631], [3.93, 0.039, 16.221], [1.657, 8.412, 17.632], [1.866, 1.182, 17.813], [10.27, 10.089, 14.403], [9.042, 4.053, 16.682], [4.244, 8.227, 17.739], [5.469, 5.66, 13.839], [9.457, 5.476, 13.976], [4.167, 1.85, 15.237], [2.114, 1.878, 14.925], [1.657, 3.176, 16.64], [8.724, 9.666, 16.784], [1.95, 7.694, 13.791], [0.545, 6.805, 13.115], [2.679, 8.172, 12.353], [3.238, 7.015, 14.765], [7.024, 6.743, 19.864]]}, "structure_after_r2SCAN": {"cell_angstrom": [10.5, 10.5, 29.0], "elements": "O O O O O Si Si Si Si O Si Si O O O O O O O O Si Si O O Si Si O O O O Si O O Si Si O O Si O O Si Si Si Si O Si O O O O O O Si Si O O O Si O O O O O Si O O O O O Si O O Hf O Hf Hf Hf Hf O O O O O O O O O O O Hf O O O O O O O O O O O O O O Hf Hf Hf O O O O O Hf Hf Hf O O O O O Hf Hf Hf Hf Hf Hf O Hf O Hf Hf O O O O O Hf Hf O O Hf O O O O Sc O O O O Al Sc O O Sc Sc O Sc Sc Al O O O O", "tags": "01101001111001001110010101100011110000111111101110000111000000000011100122111121112121122122212112121221121221212121121212212222112211112122211211111111111111111111", "positions_angstrom": [[1.5, 6.109, 8.778], [1.149, 0.319, 11.744], [9.82, 9.038, 12.003], [9.453, 1.032, 5.451], [8.469, 3.775, 12.819], [4.208, 8.184, 6.456], [9.647, 2.476, 6.246], [5.656, 4.896, 14.968], [9.612, 7.363, 11.942], [3.676, 9.575, 10.65], [7.489, 3.592, 11.597], [3.072, 6.487, 8.644], [7.533, 4.379, 8.147], [3.486, 1.833, 12.269], [8.498, 3.562, 5.832], [2.8, 2.696, 7.77], [2.216, 1.789, 9.993], [1.049, 2.765, 12.37], [4.954, 8.296, 14.172], [9.347, 2.106, 7.809], [7.524, 4.675, 6.56], [8.321, 4.276, 9.513], [7.769, 8.031, 7.889], [9.717, 1.088, 13.553], [6.704, 9.218, 7.919], [10.441, 6.361, 8.999], [5.008, 3.494, 15.448], [3.265, 4.152, 5.685], [8.193, 6.123, 6.176], [9.105, 8.671, 5.649], [1.98, 1.695, 11.579], [5.694, 0.514, 11.257], [9.58, 0.226, 9.899], [5.141, 1.647, 12.286], [9.963, 10.041, 5.962], [0.976, 9.902, 5.443], [5.645, 8.907, 6.734], [2.952, 1.328, 8.634], [5.295, 1.067, 13.79], [3.017, 2.635, 16.587], [4.298, 6.876, 14.487], [2.648, 8.346, 10.796], [0.16, 9.899, 10.825], [0.259, 2.288, 13.751], [9.772, 4.882, 9.124], [2.338, 2.895, 6.213], [8.119, 9.296, 14.488], [3.351, 7.009, 10.156], [8.241, 2.817, 10.292], [3.351, 7.867, 7.809], [0.69, 3.065, 6.081], [9.98, 10.101, 7.584], [4.397, 5.188, 6.324], [4.976, 10.229, 10.029], [5.958, 9.158, 9.359], [-0.177, 3.553, 14.703], [5.934, 4.643, 6.12], [2.359, 10.478, 6.058], [3.961, 5.355, 7.892], [3.424, 9.337, 5.636], [2.252, 0.192, 7.69], [2.692, 1.472, 5.463], [4.458, 0.77, 8.898], [8.807, 7.499, 6.782], [10.143, 7.243, 7.646], [4.354, 6.725, 5.709], [9.912, 7.049, 10.374], [7.413, 4.982, 10.687], [6.014, 2.972, 11.994], [9.003, 0.622, 8.366], [7.481, 0.161, 7.936], [1.24, 8.898, 10.088], [3.132, 4.766, 22.924], [4.282, 3.014, 23.348], [4.657, 9.797, 17.458], [4.729, 3.267, 17.59], [-0.337, 6.437, 17.535], [7.286, 8.373, 19.266], [9.531, 3.024, 23.352], [6.945, 2.668, 17.452], [3.347, 6.566, 19.577], [3.21, 9.941, 19.15], [1.839, 3.022, 23.299], [8.741, 7.934, 17.972], [4.602, 4.766, 21.535], [9.587, 5.967, 15.764], [6.094, 4.914, 17.762], [4.601, 8.267, 21.532], [9.528, 10.023, 23.347], [1.303, 9.863, 16.299], [7.086, 10.022, 23.298], [7.128, 8.271, 21.341], [4.602, 1.269, 21.53], [5.066, 6.245, 15.873], [1.837, 10.019, 23.295], [8.255, 0.048, 18.491], [0.986, 4.789, 17.539], [1.881, 1.274, 21.34], [8.391, 2.632, 19.56], [1.879, 8.273, 21.335], [6.245, 10.225, 16.164], [4.279, 10.018, 23.345], [4.276, 6.516, 23.347], [7.261, 4.817, 15.008], [4.828, 6.525, 18.032], [0.467, 10.024, 21.822], [2.37, 1.262, 19.314], [7.13, 4.77, 21.343], [9.527, 6.52, 23.348], [9.865, 10.31, 16.033], [7.085, 6.524, 23.298], [8.29, 6.826, 12.631], [5.72, 3.018, 21.823], [6.748, 1.36, 19.092], [0.47, 3.024, 21.824], [0.572, -0.187, 19.731], [8.795, 5.061, 18.161], [7.131, 1.273, 21.342], [6.105, 8.249, 17.694], [7.089, 3.022, 23.3], [2.167, 4.808, 19.168], [3.129, 8.267, 22.921], [8.38, 8.271, 22.926], [7.318, 4.444, 19.295], [5.716, 6.518, 21.823], [8.383, 4.77, 22.927], [1.835, 6.523, 23.291], [3.135, 1.268, 22.923], [0.718, 6.547, 19.581], [-0.622, 1.426, 18.821], [5.718, 10.019, 21.822], [-0.649, 8.273, 21.536], [5.799, 3.107, 19.74], [6.004, 9.954, 19.676], [3.591, 4.97, 17.726], [3.24, 3.055, 19.27], [8.383, 1.273, 22.927], [2.155, 8.165, 19.165], [-0.647, 1.277, 21.536], [1.88, 4.768, 21.338], [0.465, 6.522, 21.82], [9.702, 2.505, 17.133], [4.843, 1.233, 18.121], [-0.649, 4.772, 21.534], [0.708, 2.773, 19.682], [6.192, 9.767, 14.24], [0.79, 9.037, 14.458], [3.317, -0.103, 15.994], [0.965, 8.258, 17.448], [1.223, 1.04, 17.613], [9.728, 9.959, 14.161], [8.352, 3.838, 16.504], [3.547, 8.077, 17.544], [4.933, 5.577, 13.65], [9.024, 5.398, 13.862], [3.555, 1.706, 14.979], [1.509, 1.665, 14.712], [1.017, 3.012, 16.417], [8.142, 9.478, 16.58], [1.532, 7.608, 13.663], [0.215, 6.657, 12.964], [2.436, 8.125, 12.33], [2.712, 6.864, 14.692], [6.292, 6.562, 19.678]]}, "run_times": ["melt and quench of 2 cells with the learned potential PET-MAD, 64 runs (164 atoms): 2,057 to 5,938 s each on 4 vCPUs (AMD EPYC, Intel Xeon).", "r²SCAN relaxation, 128 runs (164 atoms): 103 to 852 s each on 16 vCPUs (AMD EPYC, Intel Xeon).", "HSE06 single point, 4 runs (164 atoms): 403 to 654 s each on 16 vCPUs (AMD EPYC)."]}